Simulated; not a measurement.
{"formula": "PtCu3Zn4", "space_group": "Pmma", "property": "orbital make-up of the electronic states", "method": {"name": "r²SCAN, with Löwdin's projections of the states", "program": "our DFT code", "known_error": "In our tests on 61 crystals, our DFT code and VASP agreed within 0.05 eV on a centre and 1 point on a share nine times in ten, but another choice of orbitals often changes a share by 10 to 60% of itself, and typically moves a centre by 0.1 eV, or by 0.3 for an early metal's d and 0.7 for a metal's p."}, "notes": ["Our DFT code projects the states on free atoms' orbitals, made orthogonal by Löwdin's method, and our own script averages over energy, so counts and shares are approximate.", "A shell's centre is the mean energy of the middle 80% of its filled states, over all its element's atoms, and its marks are the means around their 10% and 90% points. Its count includes its share of the bonds, so a formally empty shell has one too.", "In our tests against measurement (in arXiv:1505.05245 and arXiv:2007.11150), r²SCAN put the d states of Zn and Cd 1.6 to 3.2 eV too high.", "Energies are from the Fermi level, and states are counted down to −12 eV, or −17 for Zn 3d. A shell may have gaps between its marks, so its centre is a mean and needn't be a level. Weight in a distant band can pull a mark far out, and the centre too.", "Densities of states are of both spins, and are converged to about 5%, except beside narrow peaks and in dips. Those at the Fermi level are averaged over about 0.1 eV, so beside a steep edge they take in its tail.", "These states are calculated without spin–orbit coupling, which would split Pt 5d."], "caution": "Some of these results are doubtful; see the notes after them.", "values": {"filled_shells": {"Pt 5d": {"electrons_per_atom": 9.4, "centre_eV": -3.7, "lower_mark_eV": -6.3, "upper_mark_eV": -1.9}, "Cu 3d": {"electrons_per_atom": 9.8, "centre_eV": -3.33, "lower_mark_eV": -4.5, "upper_mark_eV": -2.5}, "Zn 3d": {"electrons_per_atom": 10.0, "centre_eV": -7.73, "lower_mark_eV": -8.2, "upper_mark_eV": -7.0}}, "states_at_the_fermi_level_per_eV_per_atom": 0.28, "mean_states_per_eV_per_atom_in_ranges_from_the_fermi_level": {"−1.5 to 0 eV": 0.3, "−0.3 to 0 eV": 0.28, "0 to 0.3 eV": 0.27, "0 to 1.5 eV": 0.25}, "shares_at_the_fermi_level_percent": {"Cu 3d": 11, "Pt 5d": 11, "Zn 3d": 1, "the rest": 76}, "states_at_the_fermi_level_per_eV_per_atom_of_its_element": {"Pt 5d": 0.24, "Cu 3d": 0.083, "Zn 3d": 0.008}}, "structure": {"cell": {"a": 8.577, "b": 5.511, "c": 4.396}, "sites": [["Pt", "2a", 0, 0, 0], ["Cu", "2b", 0, 0.5, 0], ["Cu", "2e", 0.25, 0, 0.3898], ["Cu", "2f", 0.25, 0.5, 0.384], ["Zn", "4h", 0, 0.2568, 0.5], ["Zn", "4k", 0.25, 0.2568, 0.8902]], "relaxed_in": "r²SCAN", "starting_structure": "a calculated one from the Alexandria database"}, "ground_state": {"method": "r²SCAN", "program": "our DFT code", "energy_above_hull_meV_per_atom": 21, "magnetic_order": "none"}, "notes_on_the_results": {"notes": ["Within 1.5 eV of the Fermi level the density of states, per eV and atom and averaged over about 0.1 eV, is highest (0.33) at −0.65 eV. Within 1.5 eV of the Fermi level it is lowest (0.21) at the upper end of that range.", "The rest of the states lies in shells that aren't named, such as most elements' outer s, or in no orbital, as between the atoms. At the Fermi level it is so large that the named shells are a poor description. Most metals' empty p shells aren't projected on, so their neighbours' counts and shares take in part of that weight."]}, "run_times": {"this_property": ["Our DFT code, r²SCAN single point with density of states (16 atoms, 224 k-points, 1,440-point k-mesh for the density of states): 51 s on 16 vCPUs (AMD EPYC)."]}}